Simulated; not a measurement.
{"formula": "KYbW2O8", "space_group": "C2/c", "property": "the phonon spectrum, its stability, and the vibrational entropy and zero-point energy", "method": {"name": "harmonic phonons, starting from the crystal as relaxed in r²SCAN", "program": "dft", "settings": {"functional": "PBEsol"}, "in_general": "Force constants come from frozen waves, after relaxing the crystal again if the functional is another, and the LO–TO splitting from Born charges. Anharmonicity is left out, so a structure that heat keeps stable can have imaginary modes. Soft modes depend strongly on the cell, and therefore on the functional. Nine in ten simple crystals' entropies lie within 6% of measured ones (76 tests; CRC Handbook; Robie and Hemingway, 1995). The DFT code gives the forces and Born charges. Our own scripts find the force constants and frequencies at the calculated wavevectors. phonopy interpolates between them, and the scripts sum over its modes."}, "values": {"has_no_imaginary_phonon_by_PBEsol": null, "lowest_optical_phonon_at_Γ_(negative_if_imaginary)_by_PBEsol_in_cm⁻¹": null, "highest_phonon_at_Γ_without_the_LO_shift_by_PBEsol_in_cm⁻¹": null, "lowest_phonon_among_the_waves_that_double_the_cell_(negative_if_imaginary)_by_PBEsol_in_cm⁻¹": null, "most_imaginary_phonon_(negative_or_0_if_there_is_none)_by_PBEsol_in_cm⁻¹": null, "top_of_the_phonon_spectrum_by_PBEsol_in_cm⁻¹": null, "mean_phonon_frequency_by_PBEsol_in_cm⁻¹": null, "ratio_of_the_lowest_phonon_gap's_upper_edge_to_its_lower_(1_if_there_is_no_gap)_by_PBEsol": null, "zero-point_energy_by_PBEsol_in_meV_per_atom": null, "vibrational_entropy_at_298_K_by_PBEsol_in_J/(K·mol_of_atoms)": null, "harmonic_heat_capacity_at_298_K_by_PBEsol_in_J/(K·mol_of_atoms)": null}, "structure": {"cell": {"a": 10.636, "b": 10.266, "c": 7.495, "beta": 130.81}, "sites": [["K", "4e", 0, 0.201, 0.25], ["Yb", "4e", 0, 0.7729, 0.25], ["W", "8f", 0.1978, 0.5002, 0.7349], ["O", "8f", 0.0221, 0.3907, 0.9671], ["O", "8f", 0.1255, 0.0837, 0.689], ["O", "8f", 0.1917, 0.4243, 0.4439], ["O", "8f", 0.2209, 0.1578, 0.1229]], "relaxed_in": "r²SCAN", "starting_structure": "a calculated one from the Materials Project"}, "notes_on_the_results": {"notes": ["Harmonic phonons with PBEsol: not settled, since shifts of the atoms by about 0.003 Å are enough to put the electrons in another state."]}, "run_times": {"this_calculation": ["PBEsol single point, 86 runs (spin-polarised): from 80 s (48 atoms, 18 k-points) to 4.0 h (96 atoms, 48 k-points) on 16 vCPUs, summing to 103 h.", "PBEsol single point, 60 runs (48 atoms, 96 k-points, spin-polarised): 4.4 to 71 min each on 32 vCPUs, summing to 17 h.", "PBEsol relaxation (48 atoms, 75 k-points, spin-polarised, 16 steps): 28 min on 16 vCPUs (Intel Xeon).", "PBEsol single point, with its SCF unconverged, 253 runs (spin-polarised): from 13 min (48 atoms, 96 k-points) to 5.4 h (96 atoms, 48 k-points) on 16 vCPUs, summing to 396 h.", "PBEsol single point, out of memory (96 atoms, 48 k-points, spin-polarised): 4 s on 32 vCPUs (AMD EPYC).", "Together these used 8547 vCPU-hours."]}}